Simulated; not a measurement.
{"formula": "ZnNiP4O12", "space_group": "C2/c", "property": "orbital make-up of the electronic states", "method": {"name": "r²SCAN+U (U = 2.4 eV on Ni), with Löwdin's projections of the states", "program": "our DFT code", "known_error": "In our tests on eleven compounds of Cr to Ni, VASP's U, which acts on other orbitals than our DFT code's, gave the d states 1 to 9 points more of the valence edge, in one made the lowest empty state another band's, and moved the d states' centre up by up to 0.4 eV and the anion's p down by up to 0.6 in the five where those were compared, while another choice of orbitals often changes a share by 10 to 60% of itself."}, "notes": ["Our DFT code projects the states on free atoms' orbitals, made orthogonal by Löwdin's method, and our own script averages over energy, so counts and shares are approximate.", "A shell's centre is the mean energy of the middle 80% of its filled states, over all its element's atoms, and its marks are the means around their 10% and 90% points. Its count includes its share of the bonds, so a formally empty shell has one too.", "In our tests against measurement (in arXiv:1505.05245 and arXiv:2007.11150), r²SCAN put the d states of Zn and Cd 1.6 to 3.2 eV too high.", "Energies are from the valence-band top, and states are counted down to −12 eV, or −17 for Zn 3d. A shell may have gaps between its marks, so its centre is a mean and needn't be a level. Weight in a distant band can pull a mark far out, and the centre too.", "The U lowers the filled states of the shell that it acts on and raises the empty ones, so these figures depend on its size.", "The shares of the highest filled and the lowest empty state are means over any states that are degenerate with them. Those within 0.3 eV can differ, since a flatter band nearby can outweigh that state.", "The rest of the states lies in shells that aren't named, such as most elements' outer s, or in no orbital, as between the atoms. Most metals' empty p shells aren't projected on, so their neighbours' counts and shares take in part of that weight.", "The remaining notes are on the crystal's structure and ground state.", "In our tests on oxides of divalent Mn or Ni, the gap in r²SCAN with a U was mostly too narrow, by up to 1.8 eV.", "r²SCAN+U can choose the wrong magnetic order, or give one to a crystal that really has none."], "caution": "Some of these results are doubtful; see the notes after them.", "values": {"filled_shells": {"Zn 3d": {"electrons_per_atom": 10.0, "centre_eV": -3.43, "lower_mark_eV": -5.1, "upper_mark_eV": -1.4}, "Ni 3d": {"electrons_per_atom": 8.2, "centre_eV": -1.82, "lower_mark_eV": -4.7, "upper_mark_eV": -0.2}, "P 3p": {"electrons_per_atom": 1.1, "centre_eV": -6.05, "lower_mark_eV": -10.3, "upper_mark_eV": -1.8}, "O 2p": {"electrons_per_atom": 5.1, "centre_eV": -3.26, "lower_mark_eV": -7.6, "upper_mark_eV": -0.7}}, "shares_within_0.3_eV_of_the_valence_band_top_percent": {"O 2p": 62, "Ni 3d": 34, "Zn 3d": 2, "P 3p": 1, "the rest": 2}, "shares_within_0.3_eV_of_the_conduction_band_bottom_percent": {"Ni 3d": 86, "O 2p": 7, "P 3p": 2, "the rest": 5}, "shares_of_the_highest_filled_state_percent": {"O 2p": 64, "Ni 3d": 32, "Zn 3d": 1, "P 3p": 1, "the rest": 2}, "shares_of_the_lowest_empty_state_percent": {"Ni 3d": 86, "O 2p": 8, "P 3p": 2, "the rest": 4}}, "structure": {"cell": {"a": 11.699, "b": 8.265, "c": 9.898, "beta": 118.55}, "sites": [["Zn", "4e", 0, 0.5515, 0.25], ["Ni", "4c", 0.25, 0.25, 0], ["P", "8f", 0.0098, 0.2374, 0.4776], ["P", "8f", 0.1967, 0.0071, 0.6981], ["O", "8f", 0.0337, 0.3809, 0.4073], ["O", "8f", 0.0498, 0.2562, 0.9174], ["O", "8f", 0.0751, 0.1093, 0.1537], ["O", "8f", 0.1445, 0.1432, 0.5675], ["O", "8f", 0.2019, 0.4149, 0.8234], ["O", "8f", 0.2347, 0.0751, 0.8508]], "relaxed_in": "r²SCAN+U (U = 2.4 eV on Ni)", "starting_structure": "a calculated one from the Materials Project"}, "ground_state": {"method": "r²SCAN+U", "program": "our DFT code", "energy_above_hull_meV_per_atom": 1, "magnetic_order": "antiferromagnetic"}, "notes_on_the_results": {"notes": ["What a shell has below the lowest energy that is counted, as in the 2s bands of N, O and F, is left out, so its count can be short. That limit may run through a band here, so the marks and centres of P 3p may depend on it."]}, "run_times": {"this_property": ["Our DFT code, r²SCAN+U single point with density of states (36 atoms, 4×4×4 k-mesh, 9×9×9 k-mesh for the density of states, spin-polarised): 4.6 min on 16 vCPUs (AMD EPYC)."]}}